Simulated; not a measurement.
{"formula": "BaInBi2", "space_group": "P4/mmm", "property": "relaxed structure and formation energy", "method": {"name": "r²SCAN+rVV10", "program": "our DFT code"}, "notes": ["A learned potential took the relaxation's first steps, and DFT finished it. No distortion of lower symmetry was looked for, except any that an order of spins or orbitals brings, so the crystal may be unstable against one.", "The values with spin–orbit coupling rest on a further run, with no atom moved. All the others leave it out. In our tests on six compounds, our DFT code and VASP differed by 0.01 eV per atom on average in the coupling's effect on the formation energy.", "The hull is built from a list of measured and predicted phases of these elements, in the same method. Most of those were relaxed by a learned potential and then loosely by DFT, which in a few left the potential's cell as it was.", "Without spin–orbit coupling, which lowers free atoms of Tl, Pb, Bi and Po, the cohesive energy is too high.", "The states at the Fermi level are averaged over about 0.1 eV.", "The formation energy is relative to bcc Ba, fcc In and rhombohedral Bi."], "structure": {"cell": {"a": 5.066, "c": 5.078}, "sites": [["Ba", "1a", 0, 0, 0], ["In", "1c", 0.5, 0.5, 0], ["Bi", "2e", 0, 0.5, 0.5]], "relaxed_in": "r²SCAN+rVV10", "before_relaxation": {"source": "a calculated one from the Alexandria database", "space_group": "P4/mmm", "cell": {"a": 5.117, "c": 5.185}, "sites": [["Ba", "1a", 0, 0, 0], ["In", "1c", 0.5, 0.5, 0], ["Bi", "2e", 0, 0.5, 0.5]]}}, "values": {"formation_energy_eV_per_atom": -0.554, "energy_above_hull_meV_per_atom": 88, "cohesive_energy_eV_per_atom": 3.05, "band_gap_eV": 0.0, "states_at_fermi_level_per_eV_per_atom": 0.41, "unenhanced_sommerfeld_coefficient_mJ_per_K2_per_mol_of_atoms": 0.96, "density_g_per_cm3": 8.54, "volume_Å3_per_atom": 32.58, "magnetic_order": "none", "formation_energy_with_spin_orbit_eV_per_atom": -0.591, "band_gap_with_spin_orbit_eV": 0.0, "states_at_fermi_level_with_spin_orbit_per_eV_per_atom": 0.31, "dimensions_of_bonding": 3, "is_polar": false, "nearest_neighbours_Å": {"Ba–In": 3.58, "Bi–Bi": 3.58}, "neighbours": {"Ba": "4 In at 3.58 Å and 8 Bi at 3.59 Å [cuboctahedron]", "In": "4 Ba at 3.58 Å and 8 Bi at 3.59 Å [cuboctahedron]", "Bi": "4 Bi at 3.58 Å, 4 Ba at 3.59 Å and 4 In at 3.59 Å"}, "lowest_mixture_of_other_formulas": [{"formula": "BaIn2Bi2", "space_group": "P2_1/m", "share_of_atoms": 0.625, "formation_energy_eV_per_atom": -0.538, "structure_is_by_analogy": true}, {"formula": "BaBi2", "space_group": "P2_1/m", "share_of_atoms": 0.375, "formation_energy_eV_per_atom": -0.817, "structure_is_by_analogy": true}], "energy_above_that_mixture_meV_per_atom": 88}, "notes_on_the_results": {"notes": ["Another structure of this formula, one from Alexandria in space group C2/c, lies 46 meV per atom below the crystal. That structure has a formation energy of −0.601 eV per atom and 35.2 Å³ per atom, and is listed with 8 atoms in its primitive cell. On its own mesh of k-points, that structure's gap is zero in r²SCAN+rVV10.", "No moments survive from a start with parallel spins."], "on_the_method": {"known_error": "On compounds with a large volume per atom in our tests, it missed measured formation enthalpies by 0.06 eV per atom and volumes by 1.7% on average. Its competing phases and elements may have used any of our builds. Put on one zero, their energies agreed within 0.13 meV per atom in nine of ten, but about one magnetic run in fifty ended in another state."}}, "run_times": {"relaxation_and_ground_state": ["The learned potential PET-MAD, first guess at the structure, which DFT may not use (4 atoms): 10 s on 4 vCPUs (AMD EPYC).", "Our DFT code, r²SCAN+rVV10 single point, 3 runs (4 atoms): from 7 s (250 k-points, spin-polarised, light settings) to 10 s (250 k-points, light settings) on 4 vCPUs (Intel Xeon), summing to 25 s.", "Our DFT code, r²SCAN+rVV10 relaxation (4 atoms, 288 k-points, 5 steps): 15 s on 4 vCPUs (Intel Xeon).", "Our DFT code, r²SCAN+rVV10 relaxation (4 atoms, 1,600 k-points, 5 steps): 16 s on 16 vCPUs (Intel Xeon).", "Our DFT code, r²SCAN+rVV10 single point with band energies (4 atoms, 320 k-points, bands at 168 k-points): 18 s on 4 vCPUs (Intel Xeon).", "Our DFT code, r²SCAN+rVV10 single point with density of states (4 atoms, 1,024 k-points): 25 s on 4 vCPUs (Intel Xeon).", "Our DFT code, r²SCAN+rVV10+SOC single point with density of states (4 atoms, 1,024 k-points): 35 s on 16 vCPUs (Intel Xeon).", "Together these used 20 vCPU-minutes."]}}